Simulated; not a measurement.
{"formula": "Mg3IrO6", "space_group": "R-3", "property": "refractive index and optical absorption", "method": {"name": "r²SCAN by independent particles, moved to HSE06's gap, without excitons, local fields, phonons or spin–orbit coupling", "program": "dft", "known_error": "In our test on PbTe, whose gap spin–orbit coupling nearly closes, this method falsely made it a solar cell of 28% efficiency."}, "notes": ["Spin–orbit coupling, which is left out, may change the gap and this spectrum.", "The onsets share the error of HSE06's gap. In our one test on a magnet of a 4d or 5d metal HSE06's gap was about 2 eV wider than the measured one, and in 44 magnetic insulators of 3d metals it missed by 0.7 eV on average.", "Coordinates of k are in the reciprocal axes of the conventional cell.", "The remaining notes are on the crystal's structure and ground state.", "With spin–orbit coupling a gap in r²SCAN is usually too narrow, so it needn't be nearer the real one than the gap without.", "The magnetic orders were compared without spin–orbit coupling, which is strong on Ir, and can change which is lowest.", "r²SCAN can choose the wrong magnetic order, or give one to a crystal that really has none."], "caution": "Some of these results are doubtful; see the notes after them.", "values": {"refractive_index_at_long_wavelengths": 2.44, "electronic_permittivity": 5.96, "refractive_index_at_589_nm": 3.3, "refractive_index_at_589_nm_by_polarisation": {"across c": 3.39, "along c": 3.12}, "birefringence_at_long_wavelengths": 0.029, "birefringence_at_589_nm": 0.273, "abbe_number": null, "onset_of_direct_absorption_at_1_per_μm_eV": 2.09, "onset_above_band_gap_eV": 0.15, "onset_of_direct_absorption_at_10_per_μm_eV": 2.25, "direct_absorption_at_589_nm_per_μm": 1.5, "efficiency_of_an_ideal_solar_cell_0.5_μm_thick_by_direct_absorption_percent": 19.8}, "structure": {"cell": {"a": 8.58, "c": 10.181}, "sites": [["Mg", "18f", 0.0423, 0.2677, 0.2072], ["Ir", "3a", 0, 0, 0], ["Ir", "3b", 0, 0, 0.5], ["O", "18f", 0.024, 0.1868, 0.8837], ["O", "18f", 0.0241, 0.2005, 0.3991]], "relaxed_in": "r²SCAN", "starting_structure": "a calculated one from the Alexandria database"}, "ground_state": {"method": "r²SCAN", "program": "dft", "energy_above_hull_meV_per_atom": 27, "magnetic_order": "ferrimagnetic"}, "notes_on_the_results": {"notes": ["Spin–orbit coupling takes much of r²SCAN's gap, so this spectrum, which lacks it, may be far from the real one.", "Every transition is moved up by 1.15 eV, which makes the least direct gap 1.95 eV, as in HSE06. That is also its band gap, to within 0.02 eV.", "The transition across r²SCAN's least direct gap, at the zone-boundary point k = (0.5, 0, 0.5), is forbidden or nearly so: its Kane energy 2|p|²/m is under 0.01 eV. No transition at that point up to 3.0 eV higher has a mean Kane energy of 1 eV.", "The polarisations' onsets lie close together: their spread, from where one reaches 1 per μm to where all do, is 0.04 eV.", "Up to 9 eV, the mean ε₂, smoothed, has peaks of 7.7 at 2.5 eV, 8.0 at 3.6 eV, 1.4 at 6.1 eV and 4.8 at 7.5 eV.", "Light of 589 nm lies above the direct gap, so the index there is the real part of a complex one, which we haven't tested and which can change fast with the wavelength. The mean index doesn't rise from 656 nm to 486, where it is 2.89 and 2.79, so it has no Abbe number.", "Sunlight (AM1.5G) offers 15.9 mA/cm² above the band gap of 1.94 eV, of which a film 500 nm thick on a mirror, with no reflection at its front, absorbs 13.1. With only the radiative loss of a perfect absorber with that gap, a film's efficiency would be 19.8%. That is as uncertain as the absorption near the edge.", "The shift exceeds the gap that it corrects, so the strength of the absorption near the edge is uncertain. Where that absorption is strong, the index is uncertain too, even at long wavelengths. In a magnet one shift for all transitions is crude, and those within an ion's own shell, which colour many such crystals, are missing. If p, d or f levels of Ir form a band edge, spin–orbit coupling mixes them, which can brighten a weak or forbidden transition, though not one that parity forbids.", "The remaining notes are on the crystal's structure and ground state.", "Its opposed Ir moments are equal, as in an antiferromagnet, and it counts as ferrimagnetic only because no symmetry relates their sites.", "Without a U, the gap in r²SCAN of a compound with moments on an open d shell can be several times too narrow."]}, "run_times": {"this_property": ["HSE06 single point (20 atoms, 32 k-points, spin-polarised): 70 s on 16 vCPUs (AMD EPYC).", "r²SCAN single point with independent-particle optics, 2 runs (20 atoms, 196 k-points, spin-polarised): 20 s (1 k-point for the optics, 35 empty bands) and 14 min (62 empty bands) on 16 vCPUs.", "Together these used 4.1 vCPU-hours."]}}